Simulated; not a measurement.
{"formula": "RbPt2Se3", "space_group": "R-3m", "property": "Seebeck coefficient against doping and temperature", "of": {"carriers": "electrons"}, "method": {"name": "Boltzmann equation at a constant relaxation time, on HSE06's bands with spin–orbit coupling, as our own script fitted them to its levels and r²SCAN's", "program": "The DFT code and BoltzTraP2 26.3.1", "known_error": "In our tests on 16 doped crystals with gaps under 1 eV in r²SCAN, it missed 66 measured coefficients by 20 μV/K in the median, and nine in ten by under 70."}, "notes": ["BoltzTraP2 interpolated the bands from 151 k-points that symmetry leaves distinct, and misses further points near the edges by about 1 meV.", "Each mass is that of one parabolic band with as many electrons and the same conductivity or Seebeck coefficient.", "The values without an axis are for grains of all orientations side by side.", "While one sign of carrier conducts, the coefficient depends on how the relaxation time changes with energy, and not on its length. The second set of values has scattering in proportion to the density of states, which in doped crystals missed measurements by more, nearly always falling short, and sometimes had the wrong sign.", "The highest power factor is sought among the dopings of 10¹⁷ to 10²¹ per cm³ that give the coefficient the carriers' own sign, and leave the Fermi level within 0.5 eV of the gap.", "Doping only moves the Fermi level in the static crystal's bands, which is crude at 10²¹ per cm³. Phonon drag and polarons are left out, and whether the crystal can be so doped or so heated isn't calculated.", "The remaining notes are on the crystal's structure and ground state.", "The gap in r²SCAN+rVV10 is typically 20 to 30% too narrow, by our tests.", "With spin–orbit coupling a gap in r²SCAN+rVV10 is usually too narrow, so it needn't be nearer the real one than the gap without."], "caution": "Some of these results are doubtful; see the notes after them.", "structure": {"cell": {"a": 7.387, "c": 19.98}, "sites": [["Rb", "6c", 0, 0, 0.1999], ["Pt", "3a", 0, 0, 0], ["Pt", "9e", 0.5, 0, 0], ["Se", "18h", 0.1626, 0.8374, 0.6038]], "relaxed_in": "r²SCAN+rVV10", "starting_structure": "a calculated one from the Materials Project"}, "values": {"net_doping_per_cm3": [1e+18, 1e+19, 1e+20, 1e+21], "seebeck_coefficient_microvolt_per_K": {"300 K": [-476, -281, -113, -29], "600 K": [-570, -373, -187, -54], "900 K": [-625, -427, -236, -79]}, "seebeck_coefficient_with_scattering_by_density_of_states_microvolt_per_K": {"300 K": [-421, -229, -73, 0], "600 K": [-511, -315, -132, -11], "900 K": [-563, -365, -175, -26]}, "seebeck_coefficient_by_axis_microvolt_per_K": {"a": {"300 K": [-476, -282, -114, -29], "600 K": [-571, -374, -188, -56], "900 K": [-627, -429, -238, -82]}, "c": {"300 K": [-472, -278, -110, -26], "600 K": [-564, -367, -181, -45], "900 K": [-616, -418, -226, -63]}}, "conductivity_over_relaxation_time_1e18_per_ohm_m_s": {"300 K": [0.072, 0.71, 6.8, 48], "600 K": [0.066, 0.65, 6.3, 45], "900 K": [0.059, 0.59, 5.7, 42]}, "conductivity_over_relaxation_time_by_axis_1e18_per_ohm_m_s": {"a": {"300 K": [0.087, 0.86, 8.2, 60], "600 K": [0.08, 0.8, 7.7, 57], "900 K": [0.073, 0.73, 7.0, 53]}, "c": {"300 K": [0.041, 0.41, 3.8, 24], "600 K": [0.037, 0.36, 3.4, 22], "900 K": [0.032, 0.32, 3.0, 20]}}, "undoped_seebeck_coefficient_microvolt_per_K": {"900 K": -610}, "undoped_seebeck_coefficient_with_scattering_by_density_of_states_microvolt_per_K": {"900 K": -842}, "undoped_seebeck_coefficient_by_axis_microvolt_per_K": {"a": {"900 K": -611}, "c": {"900 K": -605}}, "undoped_conductivity_over_relaxation_time_1e18_per_ohm_m_s": {"900 K": 0.0011}, "undoped_conductivity_over_relaxation_time_by_axis_1e18_per_ohm_m_s": {"a": {"900 K": 0.0014}, "c": {"900 K": 0.0006}}, "undoped_carriers_of_each_sign_per_cm3": {"900 K": 1.5e+16}, "fermi_level_above_the_conduction_band_bottom_eV": {"300 K": [-0.08, -0.01, 0.08, 0.33], "600 K": [-0.21, -0.09, 0.05, 0.32], "900 K": [-0.38, -0.19, 0.0, 0.3]}, "conductivity_mass_in_electron_masses": {"300 K": [0.39, 0.4, 0.42, 0.59], "600 K": [0.43, 0.43, 0.45, 0.62], "900 K": [0.48, 0.48, 0.5, 0.67]}, "seebeck_mass_in_electron_masses": {"300 K": [0.87, 0.87, 0.9, 0.96], "600 K": [0.9, 0.91, 0.92, 0.92], "900 K": [0.92, 0.93, 0.93, 0.91]}, "highest_power_factor_over_relaxation_time_1e10_W_per_m_K2_s": {"300 K": 8.7, "600 K": 23, "900 K": 37}, "doping_at_that_power_factor_per_cm3": {"300 K": 7e+19, "600 K": 2e+20, "900 K": 3e+20}, "seebeck_coefficient_at_that_power_factor_microvolt_per_K": {"300 K": -132, "600 K": -141, "900 K": -155}, "gap_of_these_bands_eV": 1.53}, "ground_state": {"method": "r²SCAN+rVV10", "program": "dft", "energy_above_hull_meV_per_atom": 0, "magnetic_order": "none"}, "notes_on_the_results": {"notes": ["The bands are r²SCAN's, corrected by a fit to HSE06's own levels at 34 k-points. Near the edges the fit misses a point that is left out of it by about 7 meV, on average.", "The bands have a gap of 1.53 eV, against a gap of 0.99 eV in r²SCAN with spin–orbit coupling.", "Within 0.3 eV of their bottom, the conduction bands have minima at the zone-boundary point k = (0, 0.5, 1) (3 valleys). Here k is in the reciprocal axes of the conventional cell. Valleys with a barrier of under 15 meV between them count as one.", "The undoped values hang on the gap, and the coefficient above all on the assumption that electrons and holes have the same relaxation time. At 900 K they hold only for a perfect crystal, since a real one's defects can outnumber so few carriers. At 900 K the coefficient can be tens of μV/K off, since the sums count no state over 18 kT from the Fermi level. At 300 and 600 K the gap is too wide for the sums to give them."]}, "run_times": {"this_property": ["r²SCAN single point, 2 runs (12 atoms): 10 s (3×3×3 k-mesh) and 17 s (5×5×5 k-mesh) on 4 vCPUs (AMD EPYC).", "r²SCAN single point with band energies, 2 runs (12 atoms, 3×3×3 k-mesh): 14 s (bands at 16 k-points) and 21 s (bands at 40 k-points) on 4 vCPUs (AMD EPYC).", "r²SCAN+SOC single point with band energies, 5 runs (12 atoms, 3×3×3 k-mesh): from 10 s (bands at 6 k-points) to 33 s (bands at 46 k-points) on 16 vCPUs (AMD EPYC), summing to 1.9 min.", "r²SCAN+SOC single point with band energies, 2 runs (12 atoms, 3×3×3 k-mesh): 15 s (bands at 4 k-points) and 22 s (bands at 3 k-points) on 4 vCPUs (AMD EPYC).", "Gaussian-process model of a hybrid's correction to the bands, 3 runs: 1 to 2 s each on 4 vCPUs (Intel Xeon), summing to 4 s.", "HSE06+SOC single point with band energies, 4 runs (12 atoms, 16 k-points, light settings): from 59 s (bands at 6 k-points) to 1.9 min (bands at 9 k-points) on 32 vCPUs (AMD EPYC), summing to 5.7 min.", "BoltzTraP2, band interpolation and Boltzmann transport (12 atoms, 12 bands, 151 irreducible k-points): 4 s on 4 vCPUs (Intel Xeon).", "BoltzTraP2, band interpolation and search for valleys (12 atoms, 12 bands, 151 irreducible k-points): 3 s on 4 vCPUs (AMD EPYC).", "Together these used 3.6 vCPU-hours."]}}